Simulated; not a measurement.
{"formula": "Sr2Pb2EuCu3O8", "space_group": "P4/mmm", "property": "relaxed structure and formation energy", "method": {"name": "r²SCAN", "program": "dft", "known_error": "On oxides and halides in our tests, it missed measured formation enthalpies by 0.07 eV per atom and volumes by 1% on average. Its competing phases and elements may have used any of our builds. Put on one zero, their energies agreed within 0.13 meV per atom in nine of ten, but about one magnetic run in fifty ended in another state."}, "notes": ["The values with spin–orbit coupling rest on a further run, with no atom moved and the spins started along c. All the others leave it out. In our tests on four compounds of Pb, formation energies lay 0.12 eV per atom below measured enthalpies on average without the coupling, and 0.03 below with it.", "The hull is built from a list of measured and predicted phases of these elements, in the same method. Most of those were relaxed by a learned potential and then loosely by DFT, which in a few left the potential's cell as it was.", "In our tests the cohesive energies of 22 transition metals missed by 0.4 eV per atom on average, and a compound carries its elements' errors in proportion.", "Without spin–orbit coupling, which lowers free atoms of Tl, Pb, Bi and Po, the cohesive energy is too high.", "A label such as Cu1 counts that element's sites, in the structure's order.", "Our list of phases has no other structure of this formula, so none was compared.", "r²SCAN puts Eu's filled 4f levels too high, which narrows the gap of a compound of divalent Eu or closes it, and its volume can be 5% too small. It also binds trivalent Eu too weakly, by about 0.6 eV for each Eu atom beyond its usual error, in our test against measurement. r²SCAN binds monovalent Cu in oxides too weakly against divalent Cu and the metal, by about 0.1 eV for each Cu atom in our test against measurement. So it makes Cu₂O unstable against CuO and Cu, though the real one is stable.", "Its gap is called direct or indirect in the zone of the magnetic cell, which is twice as large as the crystal's primitive cell and folds its bands.", "Beside the open 4f shell of trivalent Ce, Eu or Yb, the gap in r²SCAN usually opens at the 4f levels, and was 4 to 8 times too narrow in our tests on five oxides.", "r²SCAN can choose the wrong magnetic order, or give one to a crystal that really has none."], "caution": "Some of these results are doubtful; see the notes after them.", "structure": {"cell": {"a": 3.817, "c": 15.843}, "sites": [["Sr", "2g", 0, 0, 0.2215], ["Pb", "2h", 0.5, 0.5, 0.3875], ["Eu", "1a", 0, 0, 0], ["Cu", "1b", 0, 0, 0.5], ["Cu", "2h", 0.5, 0.5, 0.1065], ["O", "2g", 0, 0, 0.3838], ["O", "2h", 0.5, 0.5, 0.2516], ["O", "4i", 0, 0.5, 0.0957]], "relaxed_in": "r²SCAN", "before_relaxation": {"source": "a calculated one from the Materials Project", "space_group": "P4/mmm", "cell": {"a": 3.844, "c": 16.123}, "sites": [["Sr", "2g", 0, 0, 0.2222], ["Pb", "2h", 0.5, 0.5, 0.3881], ["Eu", "1a", 0, 0, 0], ["Cu", "1b", 0, 0, 0.5], ["Cu", "2h", 0.5, 0.5, 0.1089], ["O", "2g", 0, 0, 0.3847], ["O", "2h", 0.5, 0.5, 0.2529], ["O", "4i", 0, 0.5, 0.0975]]}}, "values": {"formation_energy_eV_per_atom": -1.818, "energy_above_hull_meV_per_atom": 7, "cohesive_energy_eV_per_atom": 4.68, "band_gap_eV": 0.08, "gap_is_direct": false, "least_direct_gap_eV": 0.17, "density_g_per_cm3": 7.63, "volume_Å3_per_atom": 14.42, "magnetic_order": "antiferromagnetic", "kind_of_order_is_decided_in_this_method": true, "net_moment_μB_per_formula_unit": 0.0, "formation_energy_with_spin_orbit_eV_per_atom": -1.793, "band_gap_with_spin_orbit_eV": 0.09, "dimensions_of_bonding": 3, "is_polar": false, "nearest_neighbours_Å": {"Cu–O": 1.84, "Pb–O": 2.15, "Eu–O": 2.44, "Sr–O": 2.57}, "neighbours": {"Sr": "9 O (1 at 2.57, 4 at 2.74 and 4 at 2.76 Å)", "Pb": "5 O (1 at 2.15 and 4 at 2.70 Å)", "Eu": "8 O at 2.44 Å [EuO₈ cube]", "Cu1": "2 O at 1.84 Å (180° apart)", "Cu2": "5 O (4 at 1.92 and 1 at 2.30 Å) [CuO₅ square pyramid]", "O1": "1 Cu at 1.84 Å, 1 Sr at 2.57 Å and 4 Pb at 2.70 Å", "O2": "1 Pb at 2.15 Å, 1 Cu at 2.30 Å (Pb–O–Cu 180°) and 4 Sr at 2.74 Å", "O3": "2 Cu at 1.92 Å (170° apart), 2 Eu at 2.44 Å and 2 Sr at 2.76 Å"}, "shortest_distances_of_other_pairs_Å": {"Eu–Cu": 3.18, "Pb–Cu": 3.23, "Sr–Cu": 3.26, "Cu–Cu": 3.38, "Sr–Eu": 3.51, "Pb–Pb": 3.56, "Sr–Pb": 3.77, "Sr–Sr": 3.82, "Eu–Eu": 3.82}, "lowest_mixture_of_other_formulas": [{"formula": "SrCuO2", "space_group": "Cmcm", "share_of_atoms": 0.5, "formation_energy_eV_per_atom": -1.941, "structure_is_from": "the Materials Project"}, {"formula": "PbO", "space_group": "P4/nmm", "share_of_atoms": 0.25, "formation_energy_eV_per_atom": -1.248, "structure_is_from": "the Materials Project"}, {"formula": "EuCuO2", "space_group": "R-3m", "share_of_atoms": 0.25, "formation_energy_eV_per_atom": -2.171, "structure_is_from": "the Materials Project"}], "energy_above_that_mixture_meV_per_atom": 7}, "notes_on_the_results": {"notes": ["A learned potential took the relaxation's first steps, and DFT finished it. Its relaxation looked for no distortion of lower symmetry, except any that an order of spins or orbitals brings. A separate calculation of its harmonic phonons, in the same method, gave an imaginary mode. That may mean that the crystal would distort at 0 K, but in a metal or a magnet it can also be only an error of that calculation. These values are for the structure as given.", "Through its 9 O, Sr shares faces with 4 Sr, 1 Eu and 4 Cu, edges with 4 Pb, and corners with 4 Sr, 4 Eu and 1 Cu. Through its 5 O, Pb shares edges with 4 Sr and 4 Pb, and corners with 4 Pb (Pb–O–Pb 178°) and 5 Cu. Through its 8 O, Eu shares faces with 2 Sr, edges with 4 Eu and 8 Cu, and corners with 8 Sr. Through its 2 O, Cu1 shares corners with 2 Sr and 8 Pb. Through its 5 O, Cu2 shares faces with 4 Sr, edges with 4 Eu, and corners with 1 Pb and 4 Cu (Cu–O–Cu 170°).", "The formation energy is relative to fcc Sr (ferromagnetic in r²SCAN, unlike the real metal; the moments lower that metal by about 8 meV per Sr atom), fcc Pb, distorted bcc Eu (antiferromagnetic in r²SCAN), fcc Cu and O₂ molecules.", "The relaxed crystal is itself among the listed phases, one from the Materials Project, and the Materials Project or the COD lists a sample in its space group.", "Its Eu has a moment of about 6 μB, which marks it as trivalent, or nearly so. The real trivalent ion has no moment in its ground state, since its orbital moment, which is left out here, cancels its spin. r²SCAN also puts its one empty majority-spin 4f level at or just above the Fermi level, which closes any real gap or makes it far too narrow.", "Spin–orbit coupling changes the gap by at most a third, and on average narrows the direct gaps by under a third of the least one, so the bands are taken not to be inverted by it. Its band edges weren't searched for again with spin–orbit coupling, so its gap with that may be too wide."]}, "run_times": {"relaxation_and_ground_state": ["r²SCAN single point, 11 runs (16 atoms, spin-polarised): from 20 s (36 k-points) to 52 s (98 k-points, light settings) on 4 vCPUs (AMD EPYC), summing to 5.4 min.", "r²SCAN single point, 8 runs (spin-polarised): from 17 s (32 atoms, 72 k-points, light settings) to 48 s (32 atoms, 100 k-points) on 16 vCPUs (AMD EPYC), summing to 3.6 min.", "r²SCAN relaxation, 2 runs (spin-polarised, 5 steps): 21 s (16 atoms, 196 k-points) and 82 s (32 atoms, 100 k-points) on 16 vCPUs (AMD EPYC).", "r²SCAN single point with band energies, 3 runs (32 atoms, spin-polarised): from 36 s (32 k-points, bands at 11 k-points) to 96 s (100 k-points, bands at 42 k-points) on 16 vCPUs (AMD EPYC), summing to 3.2 min.", "r²SCAN+SOC single point with band energies (32 atoms, 32 k-points, bands at 11 k-points): 11 min on 16 vCPUs (AMD EPYC).", "Together these used 5.5 vCPU-hours."]}}